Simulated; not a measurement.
{"formula": "Cs3HF2", "space_group": "P-3m1", "property": "orbital make-up of the electronic states", "method": {"name": "r²SCAN+rVV10, with Löwdin's projections of the states", "program": "our DFT code", "known_error": "In our tests on 61 crystals, our DFT code and VASP agreed within 0.05 eV on a centre and 1 point on a share nine times in ten, but another choice of orbitals often changes a share by 10 to 60% of itself, and typically moves a centre by 0.1 eV, or by 0.3 for an early metal's d and 0.7 for a metal's p."}, "notes": ["Our DFT code projects the states on free atoms' orbitals, made orthogonal by Löwdin's method, and our own script averages over energy, so counts and shares are approximate.", "A shell's centre is the mean energy of the middle 80% of its filled states, over all its element's atoms, and its marks are the means around their 10% and 90% points. Its count includes its share of the bonds, so a formally empty shell has one too.", "What a shell has below the lowest energy that is counted, as in the 2s bands of N, O and F, is left out, so its count can be short.", "Energies are from the valence-band top, and states are counted down to −12 eV, or −17 for Cs 5p. A shell may have gaps between its marks, so its centre is a mean and needn't be a level. Weight in a distant band can pull a mark far out, and the centre too.", "The shares of the highest filled and the lowest empty state are means over any states that are degenerate with them. Those within 0.3 eV can differ, since a flatter band nearby can outweigh that state.", "The empty d shell of Cs isn't projected on, so the other atoms' shares take in part of that weight.", "These states are calculated without spin–orbit coupling, which would split Cs 5p.", "The remaining notes are on the crystal's structure and ground state.", "The gap in r²SCAN+rVV10 is typically 20 to 30% too narrow, by our tests."], "caution": "Some of these results are doubtful; see the notes after them.", "values": {"filled_shells": {"Cs 5p": {"electrons_per_atom": 5.9, "centre_eV": -7.91, "lower_mark_eV": -8.4, "upper_mark_eV": -7.4}, "H 1s": {"electrons_per_atom": 1.6, "centre_eV": -0.09, "lower_mark_eV": -0.9, "upper_mark_eV": 0.0}, "F 2p": {"electrons_per_atom": 5.8, "centre_eV": -3.06, "lower_mark_eV": -3.6, "upper_mark_eV": -2.8}}, "shares_within_0.3_eV_of_the_valence_band_top_percent": {"H 1s": 79, "F 2p": 1, "the rest": 20}, "shares_within_0.3_eV_of_the_conduction_band_bottom_percent": {"F 2p": 1, "the rest": 99}, "shares_of_the_highest_filled_state_percent": {"H 1s": 90, "F 2p": 1, "the rest": 8}, "shares_of_the_lowest_empty_state_percent": {"F 2p": 1, "the rest": 99}}, "structure": {"cell": {"a": 4.266, "c": 10.524}, "sites": [["Cs", "1a", 0, 0, 0], ["Cs", "2d", "1/3", "2/3", 0.3207], ["H", "1b", 0, 0, 0.5], ["F", "2d", "1/3", "2/3", 0.8397]], "relaxed_in": "r²SCAN+rVV10", "starting_structure": "a calculated one from the Open Quantum Materials Database"}, "ground_state": {"method": "r²SCAN+rVV10", "program": "our DFT code", "energy_above_hull_meV_per_atom": 5, "magnetic_order": "none"}, "notes_on_the_results": {"notes": ["The highest energy at which Cs 5p holds most of the states is −7.44 eV, and the next band begins 4.10 eV above that.", "The rest of the states lies in shells that aren't named, such as most elements' outer s, or in no orbital, as between the atoms. At the conduction-band bottom it is so large that the named shells are a poor description. Most metals' empty p shells aren't projected on, so their neighbours' counts and shares take in part of that weight."]}, "run_times": {"this_property": ["Our DFT code, r²SCAN+rVV10 single point with density of states (6 atoms, 147 k-points, 1,350-point k-mesh for the density of states): 8 s on 16 vCPUs (Intel Xeon)."]}}